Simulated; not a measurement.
{"formula": "MgCdSe2", "space_group": "P-4m2", "property": "point defect", "of": {"defect": "interstitial H"}, "method": {"name": "r²SCAN+rVV10 supercell at one k-point, searched from several starting structures in PBEsol, corrected for its size, and set against HSE06's band edges", "program": "VASP 6.6.1, with our DFT code for the band edges and the permittivity, and pydefect 0.10.1 for the correction", "known_error": "Hydrogen's levels were 0.07 eV from measured ones on average in eight semiconductors; formation energies were 0.5 eV off for Schottky and Frenkel pairs, nearly all in halides, and a like calculation of neutral oxygen vacancies was 0.8 eV off."}, "notes": ["Charges from +1 to −1 were calculated, in a supercell of 48 atoms whose images lie 11.3 Å apart. There, at one k-point, VASP relaxed ten defect structures with PBEsol, and then, with r²SCAN+rVV10, the best at each charge that the defect held. A relaxation stops, often at its first step in the second functional, once it is predicted to gain under 4 meV more in the first or 8 meV in the second, and that gain is counted. One that runs out of steps may have up to 50 meV left. The size correction (after Kumagai and Oba) uses a static permittivity of 7.9 to 8.1 by axis.", "H₂ is taken as no richer than at 1000 K and 1 bar, and all else is at 0 K.", "Only a few of its possible places were calculated, so a lower one may have been missed. Only the nearest neighbours are listed, so longer bonds may be left out. HSE06 often makes so wide a gap too narrow, by a few tenths of an eV or, in the widest, by over 2 eV, so levels may lie further from one edge or both than is given, and one just inside the true gap may be missed. The edges' error also passes into the formation energies of charged states, and of those with a shallow or localised carrier.", "The remaining notes are on the crystal's structure and ground state.", "The gap in r²SCAN+rVV10 is typically 20 to 30% too narrow, by our tests."], "values": {"host_band_gap_eV": 2.49, "stable_charges": [1, -1], "transition_levels": [{"charges": "+1/-1", "above_valence_band_eV": 1.71, "below_conduction_band_eV": 0.79}], "formation_energy_with_fermi_level_at_valence_band_top_eV": {"+1": 0.46, "0": 2.73, "-1": 3.88}, "formation_energy_with_fermi_level_in_mid_gap_eV": 1.71, "growth_for_these_energies": {"favours_the_defect": "most", "chemical_potentials_from_elements_at_0_K_eV": {"H": -0.71}, "in_equilibrium_with": ["H₂ gas at 1000 K and 1 bar"]}}, "structure": {"cell": {"a": 4.259, "c": 5.991}, "sites": [["Mg", "1a", 0, 0, 0], ["Cd", "1c", 0.5, 0.5, 0.5], ["Se", "2g", 0, 0.5, 0.2388]], "relaxed_in": "r²SCAN+rVV10", "starting_structure": "a calculated one, made by putting other elements into a structure from the Materials Project or the Crystallography Open Database and relaxing it with the learned potential PET-OMat"}, "ground_state": {"method": "r²SCAN+rVV10", "program": "our DFT code", "energy_above_hull_meV_per_atom": 14, "magnetic_order": "none"}, "notes_on_the_results": {"notes": ["Aligned by the mean electrostatic potential, HSE06's valence-band top lies 0.30 eV below r²SCAN+rVV10's, and its conduction-band bottom 0.17 eV above r²SCAN+rVV10's, whose gap is 2.02 eV with the supercell's settings. Unless it is said below, a deep level stays put while those edges move, so its depth changes by that edge's shift.", "The level (+1/−1) takes more than one electron at once (negative U), and there the charge 0 lies 0.56 eV higher.", "At a charge of +1, it has 1 Se at 1.49 Å. At a charge of −1, it has 2 Mg at 2.03 Å and 1 Cd at 2.29 Å."]}, "run_times": {"this_property": ["Our DFT code, r²SCAN single point, 2 runs (4 atoms): 3 s (96 k-points) and 7 s (360 k-points) on 4 vCPUs (Intel Xeon).", "Our DFT code, r²SCAN single point with band energies, 3 runs (4 atoms): from 4 s (96 k-points, bands at 3 k-points) to 7 s (96 k-points, bands at 78 k-points) on 4 vCPUs (Intel Xeon), summing to 16 s.", "Our DFT code, HSE06 single point (4 atoms, 108 k-points): 14 s on 16 vCPUs (Intel Xeon).", "Our DFT code, r²SCAN DFPT Γ-point phonons, permittivity and Born charges with their ground state (4 atoms, 150 k-points, 600-point k-mesh for the field's response in a reduced basis): 3.1 min on 4 vCPUs (Intel Xeon).", "pydefect, finite-size charge corrections, 13 runs: 2 s each on 4 vCPUs, summing to 26 s.", "Its runs, timed or not, include those on the perfect crystal, and any on an element, but not those behind its hull of competing phases."]}}